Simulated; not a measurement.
{"formula": "US2Br2", "space_group": "C2/m", "property": "magnetic ground state among collinear orders", "method": {"name": "r²SCAN+rVV10", "program": "dft", "known_error": "On compounds of Ce, Yb and the actinides in our tests, it told rightly whether a magnet has a net moment or is an antiferromagnet in 29 of 41, and gave moments to 30 of 43 that have no magnetic order. Its competing phases and elements may have used any of our builds. Put on one zero, their energies agreed within 0.13 meV per atom in nine of ten, but about one magnetic run in fifty ended in another state."}, "notes": ["The moments are spins alone, and a site's is that within a sphere whose radius is about 0.4 of its atom's shortest bond.", "The values with spin–orbit coupling rest on a further run, with no atom moved and the spins started along c. All the others leave it out. A small change in an actinide's spin doesn't show that the coupling matters little.", "A partly filled 5f shell has several states in r²SCAN, and a calculation can end in one that is up to 0.1 eV per atom above the lowest, with another gap and another ranking of the magnetic orders.", "The moments on uranium are the spins alone, without the orbital moment, which opposes the spin and is usually as large or larger. The real moments on uranium, and their order, may be quite different, or they may vanish.", "r²SCAN puts the filled 5f levels of uranium too high and the empty ones too low, so the real gap may be much wider than r²SCAN's, as it was by 1.5 to 2 eV in our tests of three dioxides."], "caution": "Some of these results are doubtful; see the notes after them.", "values": {"magnetic_order": "antiferromagnetic", "kind_of_order_is_decided_in_this_method": true, "net_moment_μB_per_formula_unit": 0.0, "site_moments_μB": {"U": [1.95, -1.95]}, "with_spin_orbit": {"sizes_of_spin_moments_μB": {"U": 1.82}}, "without_it_on_the_same_k_points": {"sizes_of_spin_moments_μB": {"U": 1.95}}, "list_of_orders": [{"order": "the ground state's order (spins opposed in all of the U–U pairs at 3.71 Å, none at 4.45 Å and none at 7.04 Å)", "energy_meV_per_magnetic_atom": -3.5}, {"order": "spins opposed in all of the U–U pairs at 3.71 Å, none at 4.45 Å and all at 7.04 Å", "energy_meV_per_magnetic_atom": -3.3}, {"order": "spins opposed in all of the U–U pairs at 3.71 Å, half at 4.45 Å and none at 7.04 Å", "energy_meV_per_magnetic_atom": -2.3}, {"order": "spins opposed in all of the U–U pairs at 3.71 Å, half at 4.45 Å and all at 7.04 Å", "energy_meV_per_magnetic_atom": -2.3}, {"order": "parallel spins", "energy_meV_per_magnetic_atom": 0}]}, "structure": {"cell": {"a": 7.089, "b": 12.799, "c": 7.033, "beta": 111.78}, "sites": [["U", "4g", 0, 0.1447, 0], ["S", "4i", 0.1325, 0, 0.3139], ["S", "4i", 0.311, 0, 0.1399], ["Br", "8j", 0.2366, 0.1985, 0.7483]], "relaxed_in": "r²SCAN+rVV10", "starting_structure": "a calculated one, made by putting other elements into a structure from the Materials Project or the Crystallography Open Database and relaxing it with the learned potential PET-OMat"}, "ground_state": {"method": "r²SCAN+rVV10", "program": "dft", "energy_above_hull_meV_per_atom": 0}, "notes_on_the_results": {"notes": ["By their coarse meshes of k-points, the list's energies can be several meV off.", "Spins are opposed in all of the U–U pairs at 3.70 Å and in none at 4.45 Å. The spins form alternating (120) layers, 2.3 Å apart.", "This is the lowest state found from 18 collinear starts. The list's distances and energies, per U, are from rougher runs with fewer k-points, on the structure relaxed from parallel spins. With the two compared states relaxed and with the full k-points, this state lies 3.6 meV per U below parallel spins. The list leaves out further states, from −1.4 up."]}}